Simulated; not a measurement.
{"formula": "SrMg2Ga6", "space_group": "Immm", "property": "Bader charges", "method": {"name": "r²SCAN, with Bader's analysis of the density", "program": "our DFT code", "known_error": "In our tests on over 100 crystals, our DFT code's and VASP's mean charges of an element differed by 0.01 e in the median, and by about 0.3 e at most, in perchlorates, where our DFT code's match a calculation with all the electrons."}, "notes": ["Sites are numbered by element in the order of the structure's list, and are given only where an element's atoms differ by 0.05 e or more.", "A Bader charge is not an oxidation state: in a salt it's usually smaller, and in an alloy it also counts how the atoms share the space.", "Our own script averages the atoms' charges, and gives any maximum of the density on a bond between two like atoms of a non-metal or metalloid to those atoms.", "Electrons between the atoms, as in an electride, count as an atom's unless the density has a maximum there."], "values": {"mean_charges_e": {"Sr": 1.38, "Mg": 1.57, "Ga": -0.75}, "charges_of_unlike_sites_e": {"Ga1": -1.16, "Ga2": -0.55}, "mean_basin_volumes_Å3": {"Sr": 19.9, "Mg": 6.6, "Ga": 25.8}}, "structure": {"cell": {"a": 4.236, "b": 7.322, "c": 12.128}, "sites": [["Sr", "2a", 0, 0, 0], ["Mg", "4j", 0.5, 0, 0.3798], ["Ga", "4h", 0, 0.1703, 0.5], ["Ga", "8l", 0, 0.3058, 0.3075]], "relaxed_in": "r²SCAN", "starting_structure": "a calculated one from the Alexandria database"}, "ground_state": {"method": "r²SCAN", "program": "our DFT code", "energy_above_hull_meV_per_atom": 44, "magnetic_order": "none"}, "run_times": {"this_property": ["Our DFT code, r²SCAN single point with Bader charges (9 atoms, 480 k-points): 32 s on 4 vCPUs (AMD EPYC)."]}}